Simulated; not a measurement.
{"formula": "Cr2RhIr", "space_group": "Pmm2", "property": "orbital make-up of the electronic states", "method": {"name": "r²SCAN, with Löwdin's projections of the states", "program": "our DFT code", "known_error": "In our tests on 61 crystals, our DFT code and VASP agreed within 0.05 eV on a centre and 1 point on a share nine times in ten, but another choice of orbitals often changes a share by 10 to 60% of itself, and typically moves a centre by 0.1 eV, or by 0.3 for an early metal's d and 0.7 for a metal's p."}, "notes": ["Our DFT code projects the states on free atoms' orbitals, made orthogonal by Löwdin's method, and our own script averages over energy, so counts and shares are approximate.", "A shell's centre is the mean energy of the middle 80% of its filled states, over all its element's atoms, and its marks are the means around their 10% and 90% points. Its count includes its share of the bonds, so a formally empty shell has one too.", "Energies are from the Fermi level, and states are counted down to −12 eV, or −17 for Cr 3d. A shell may have gaps between its marks, so its centre is a mean and needn't be a level. Weight in a distant band can pull a mark far out, and the centre too.", "Densities of states are of both spins, and are converged to about 5%, except beside narrow peaks and in dips. Those at the Fermi level are averaged over about 0.1 eV, so beside a steep edge they take in its tail.", "The rest of the states lies in shells that aren't named, such as most elements' outer s, or in no orbital, as between the atoms. Most metals' empty p shells aren't projected on, so their neighbours' counts and shares take in part of that weight.", "These states are calculated without spin–orbit coupling, which would split Ir 5d.", "The remaining notes are on the crystal's structure and ground state.", "A non-collinear magnetic order, of which none was calculated, may be lower.", "r²SCAN can give a metal moments that are too large, or that the real one lacks, and can choose the wrong order.", "r²SCAN's large moments on Cr made several metals' volumes over 5% too large in our tests."], "caution": "The crystal's structure or ground state is in some doubt; see the notes after the results.", "structure": {"cell": {"a": 2.732, "b": 4.289, "c": 4.594}, "sites": [["Cr", "1a", 0, 0, 0], ["Cr", "1b", 0, 0.5, 0.3528], ["Rh", "1c", 0.5, 0, 0.4903], ["Ir", "1d", 0.5, 0.5, 0.8592]], "relaxed_in": "r²SCAN", "starting_structure": "a calculated one from the Alexandria database"}, "values": {"filled_shells": {"Cr 3d": {"electrons_per_atom": 5.0, "centre_eV": -2.31, "lower_mark_eV": -4.9, "upper_mark_eV": -0.7}, "Rh 4d": {"electrons_per_atom": 8.3, "centre_eV": -3.12, "lower_mark_eV": -5.2, "upper_mark_eV": -1.0}, "Ir 5d": {"electrons_per_atom": 7.9, "centre_eV": -3.46, "lower_mark_eV": -5.5, "upper_mark_eV": -1.0}}, "states_at_the_fermi_level_per_eV_per_atom": 0.7, "mean_states_per_eV_per_atom_in_ranges_from_the_fermi_level": {"−1.5 to 0 eV": 1.15, "−0.3 to 0 eV": 0.56, "0 to 0.3 eV": 0.73, "0 to 1.5 eV": 0.76}, "shares_at_the_fermi_level_percent": {"Cr 3d": 48, "Rh 4d": 20, "Ir 5d": 18, "the rest": 14}, "states_at_the_fermi_level_per_eV_per_atom_of_its_element": {"Cr 3d": 0.67, "Rh 4d": 0.56, "Ir 5d": 0.52}}, "ground_state": {"method": "r²SCAN", "program": "our DFT code", "energy_above_hull_meV_per_atom": 0, "magnetic_order": "antiferromagnetic"}, "notes_on_the_results": {"notes": ["Within 1.5 eV of the Fermi level the density of states, per eV and atom and averaged over about 0.1 eV, is highest (1.59) at −0.85 eV. Within 1.5 eV of the Fermi level it is lowest (0.52) at −0.20 eV.", "The remaining notes are on the crystal's structure and ground state.", "In its magnetic order, a distortion strains the crystal by up to 0.3% and shifts atoms by up to 0.02 Å, which is averaged out in the structure that is given."]}, "run_times": {"this_property": ["Our DFT code, r²SCAN single point with density of states (8 atoms, 9×9×9 k-mesh, 16×16×16 k-mesh for the density of states, spin-polarised): 1.9 min on 16 vCPUs (AMD EPYC)."]}}